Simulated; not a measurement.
{"formula": "YCI", "space_group": "C2/m", "property": "Bader charges", "method": {"name": "r²SCAN+rVV10, with Bader's analysis of the density", "program": "our DFT code", "known_error": "In our tests on over 100 crystals, our DFT code's and VASP's mean charges of an element differed by 0.01 e in the median, and by about 0.3 e at most, in perchlorates, where our DFT code's match a calculation with all the electrons."}, "notes": ["A Bader charge is not an oxidation state: in a salt it's usually smaller, and in an alloy it also counts how the atoms share the space.", "Our own script averages the atoms' charges, and gives any maximum of the density on a bond between two like atoms of a non-metal or metalloid to those atoms.", "Electrons between the atoms, as in an electride, count as an atom's unless the density has a maximum there.", "The values leave out spin–orbit coupling."], "values": {"mean_charges_e": {"Y": 1.86, "C": -1.16, "I": -0.7}, "mean_basin_volumes_Å3": {"Y": 14.9, "C": 14.9, "I": 43.7}}, "structure": {"cell": {"a": 7.242, "b": 3.893, "c": 10.47, "beta": 93.72}, "sites": [["Y", "4i", 0.145, 0, 0.1321], ["C", "4i", 0.4233, 0, 0.031], ["I", "4i", 0.1739, 0, 0.6675]], "relaxed_in": "r²SCAN+rVV10", "starting_structure": "a measured one from the Crystallography Open Database"}, "ground_state": {"method": "r²SCAN+rVV10", "program": "our DFT code", "energy_above_hull_meV_per_atom": 0, "magnetic_order": "none"}, "run_times": {"this_property": ["Our DFT code, r²SCAN+rVV10 single point with Bader charges (6 atoms, 640 k-points): 12 s on 16 vCPUs (AMD EPYC)."]}}